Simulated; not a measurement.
{"formula": "Co3Pt5", "space_group": "Cmmm", "property": "electric field gradients and quadrupole couplings", "method": {"name": "r²SCAN", "program": "dft", "known_error": "These runs use the DFT code's usual PAW data, as the ground state did."}, "notes": ["The gradients are for atoms at rest. Vzz is the tensor's principal value of largest size. A coupling is the size of eQVzz/h, for the isotope's tabulated quadrupole moment Q (Stone, IAEA, INDC(NDS)-0833, 2021). A site's number counts its element's sites in the structure's order.", "Spin–orbit coupling is left out, which can move the gradients at and beside Pt. In our tests it moved some heavy elements' by next to nothing, and Bi's in Bi₂Se₃ by over half.", "The gradients are those of the magnetic state, whose order, uneven filling of the orbitals or slight distortion can give a site a gradient or an asymmetry that the structure's symmetry forbids. Where it makes a site's atoms differ, the largest is given. An NQR line leaves out the hyperfine field of that order, which would split it.", "The remaining notes are on the crystal's structure and ground state.", "r²SCAN puts the magnetic metals Cr, Fe and Co too low in energy beside many of their compounds, so one that has been made can seem unstable, most of all where that element is among its competing phases.", "r²SCAN can give a metal moments that are too large, or that the real one lacks, and can choose the wrong order."], "caution": "Some of these results are doubtful; see the notes after them.", "structure": {"cell": {"a": 7.619, "b": 7.713, "c": 3.814}, "sites": [["Co", "2a", 0, 0, 0], ["Co", "4j", 0, 0.25, 0.5], ["Pt", "2b", 0.5, 0, 0], ["Pt", "4e", 0.25, 0.25, 0], ["Pt", "4h", 0.2369, 0, 0.5]], "relaxed_in": "r²SCAN", "starting_structure": "a calculated one, made by putting other elements into a structure from the Materials Project or the Crystallography Open Database and relaxing it with the learned potential PET-OMat"}, "values": {"sites": {"Co1": {"Vzz_1e21_V_per_m2": -4.96, "asymmetry": 0.89, "isotope": "59Co", "quadrupole_coupling_size_MHz": 50.4, "highest_NQR_line_MHz": 9.89}, "Co2": {"Vzz_1e21_V_per_m2": -1.67, "asymmetry": 0.23, "isotope": "59Co", "quadrupole_coupling_size_MHz": 17.0, "highest_NQR_line_MHz": 3.61}, "Pt1": {"Vzz_1e21_V_per_m2": -7.13, "asymmetry": 0.87, "Vzz_axis": "along a"}, "Pt2": {"Vzz_1e21_V_per_m2": -8.24, "asymmetry": 0.42, "Vzz_axis": "at 83° to its shortest bond (to Co)"}, "Pt3": {"Vzz_1e21_V_per_m2": -6.67, "asymmetry": 0.53, "Vzz_axis": "along c"}}}, "ground_state": {"method": "r²SCAN", "program": "dft", "energy_above_hull_meV_per_atom": 16, "magnetic_order": "ferromagnetic"}, "notes_on_the_results": {"notes": ["By Löwdin's projections in the DFT code, Pt1's d orbitals hold 9.01 electrons, and dxy + dx²−y² − (dxz + dyz)/2 − dz² is +0.06, with z along the axis of Vzz; Pt2's d orbitals hold 9.02 electrons, and dxy + dx²−y² − (dxz + dyz)/2 − dz² is +0.07, with z along the axis of Vzz; Pt3's d orbitals hold 9.02 electrons, and dxy + dx²−y² − (dxz + dyz)/2 − dz² is +0.04, with z along the axis of Vzz. These counts move charge from anions to cations, so they compare only between sites with like neighbours, and to about 0.03 electron. A positive imbalance makes Vzz more positive, but uneven p orbitals, which aren't counted, often outweigh it.", "The gradient at Pt1, Pt2 and Pt3 is what is left of large parts that cancel.", "At Co1 and Co2, a coarser mesh of k-points may change the gradient by up to a quarter, or by 0.04 × 10²¹ V/m² where it is small.", "We haven't compared a gradient at Pt1, Pt2 and Pt3 with measurement, so the known error doesn't cover it.", "Where the asymmetry is near 1, Vzz's sign and axis say little.", "The remaining notes are on the crystal's structure and ground state.", "Another structure of this formula, one from Alexandria in space group P4/mmm, lies 16 meV per atom below the crystal."]}, "run_times": {"this_property": ["r²SCAN single point with electric field gradients (8 atoms, 3,388 k-points, spin-polarised): 3.1 min on 16 vCPUs (Intel Xeon).", "r²SCAN single point with electric field gradients on a coarser k-mesh as a check (8 atoms, 1,584 k-points, spin-polarised): 90 s on 16 vCPUs (Intel Xeon).", "r²SCAN single point (8 atoms, 800 k-points, spin-polarised): 35 s on 16 vCPUs (AMD EPYC).", "Together these used 83 vCPU-minutes."]}}